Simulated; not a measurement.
{"series": "the vacancy at site 64 in a stack of SiO₂ on Si(001) (model 3), and in stacks of the same bonding, by the channel's share of Ge", "what_changes": "the channel's share of Ge", "about": "These values are gathered from the members' own records, and the series may have further members that aren't given here. A pair of members is compared in the methods that have both. The methods disagree on it if two put it in opposite orders, each by more than any stated margin, and it's otherwise too close to tell if one is within that margin. Signs are counted likewise. A percentage is null where the mean size is within the margin. Agreement between methods doesn't show that they're right.", "quantities": [{"quantity": "the level +2/+1, in eV over the valence edge that each member names", "methods_and_checks": [{"for": ["0%: a vacancy of Si, 7.6 Å into the Si from interface 1, Si(001) under SiO₂ (at Si64, which was bonded to four Si), from the valence edge of Si"], "about": "Plane-wave PAW DFT, with waves that fade out about a cutoff of 510 eV and end at 561, the one k-point (¼, ¼, ¼) and 0.01 eV of Gaussian smearing. The meta-GGA r²SCAN and the screened hybrid HSE06 each relaxed all the atoms, at a fixed lattice. Each cell is a periodic stack of 200 to 350 atoms or so, and a charge's images are corrected for in a model of layered dielectrics. Each charge has the lowest form that a search found near that site with the charge kept at the defect. Where a level lies outside the stack's gap, one of its charges is only metastable, and may lie several eV over a form that gives its carrier to the bands. A layer's band edges are calculated apart, in the same functional on a k-mesh, and lined up by the potential at its inner atoms. They are the bulk material's, and lack a thin layer's confinement, though a monolayer's are those of the lone sheet. A crystal's have r²SCAN's shift from spin–orbit coupling, which nothing else has, and a glass's lie in the tails of its bands. Against 10 measured levels of dangling bonds at Si and SiC under SiO₂, HSE06 was 0.58 eV off on average (28% of the gap). That failed our check, as it did no better between like cases than predicting no change. On Si its +1/0 levels were on average 0.31 eV too low (28%), and its 0/−1 levels 0.13 eV too high (12%). On SiC those of a C adatom over a second-layer C, which may not be the measured centre, were 2.01 eV too high (62%). Against 46 measured levels of main-group defects in bulk crystals, placed in the middle of such stacks' channels, HSE06 gave a value for 43, and was 0.13 eV off on average (7% of the gap). That missed our marks, but beat predicting no change between like cases. Against 24 measured levels of transition metals placed likewise, HSE06 was 0.18 eV off on average (13% of the gap). That passed our check. Against 9 measured levels in insulators, which are less surely assigned, HSE06 gave a value for 7, and was 0.54 eV off on average (8% of the insulator's calculated gap), mostly too low. That missed our marks, but beat predicting no change between like cases. Against 36 measured valence offsets at insulators, HSE06 was 0.73 eV off on average (36% of their size), mostly too low. That missed our marks, but beat predicting no change between like cases. HSE06's isotropic hyperfine couplings were a median of 22% from 9 measured ones. That missed our marks, but beat predicting no change between like cases. On SiO₂ on Si(001) (model 3): The disorder of so small a cell leaves a built-in field of about 0.5 V/nm in the film, in HSE06, which shifts its levels with depth."}, {"for": ["25%: a vacancy of Si, 7.8 Å into the Si₀.₇₅Ge₀.₂₅ from interface 1, strained Si₀.₇₅Ge₀.₂₅(001) under SiO₂ (at Si64, which was bonded to three Si and one Ge), from the valence edge of Si₀.₇₅Ge₀.₂₅"], "about": "Plane-wave PAW DFT, with waves that fade out about a cutoff of 510 eV and end at 561, the one k-point (¼, ¼, ¼) and 0.01 eV of Gaussian smearing. The meta-GGA r²SCAN and the screened hybrid HSE06 each relaxed all the atoms, at a fixed lattice. Each cell is a periodic stack of 200 to 350 atoms or so, and a charge's images are corrected for in a model of layered dielectrics. Each charge has the lowest form that a search found near that site with the charge kept at the defect. Where a level lies outside the stack's gap, one of its charges is only metastable, and may lie several eV over a form that gives its carrier to the bands. A layer's band edges are calculated apart, in the same functional on a k-mesh, and lined up by the potential at its inner atoms. They are the bulk material's, and lack a thin layer's confinement, though a monolayer's are those of the lone sheet. A crystal's have r²SCAN's shift from spin–orbit coupling, which nothing else has, and a glass's lie in the tails of its bands. Against 10 measured levels of dangling bonds at Si and SiC under SiO₂, HSE06 was 0.58 eV off on average (28% of the gap). That failed our check, as it did no better between like cases than predicting no change. On Si its +1/0 levels were on average 0.31 eV too low (28%), and its 0/−1 levels 0.13 eV too high (12%). On SiC those of a C adatom over a second-layer C, which may not be the measured centre, were 2.01 eV too high (62%). Against 46 measured levels of main-group defects in bulk crystals, placed in the middle of such stacks' channels, HSE06 gave a value for 43, and was 0.13 eV off on average (7% of the gap). That missed our marks, but beat predicting no change between like cases. Against 24 measured levels of transition metals placed likewise, HSE06 was 0.18 eV off on average (13% of the gap). That passed our check. Against 9 measured levels in insulators, which are less surely assigned, HSE06 gave a value for 7, and was 0.54 eV off on average (8% of the insulator's calculated gap), mostly too low. That missed our marks, but beat predicting no change between like cases. Against 36 measured valence offsets at insulators, HSE06 was 0.73 eV off on average (36% of their size), mostly too low. That missed our marks, but beat predicting no change between like cases. HSE06's isotropic hyperfine couplings were a median of 22% from 9 measured ones. That missed our marks, but beat predicting no change between like cases. On SiO₂ on strained Si₀.₇₅Ge₀.₂₅(001): The disorder of so small a cell leaves a built-in field of about 0.5 V/nm in the film, in HSE06, which shifts its levels with depth. The alloy's order has two planes of pure Si and two of half Ge in turn, which a trend with depth will follow. The three planes beside interface 2 have no Ge."}], "members": [{"member": "0%: a vacancy of Si, 7.6 Å into the Si from interface 1, Si(001) under SiO₂ (at Si64, which was bonded to four Si), from the valence edge of Si", "HSE06": -0.24, "TASK": -0.48}, {"member": "25%: a vacancy of Si, 7.8 Å into the Si₀.₇₅Ge₀.₂₅ from interface 1, strained Si₀.₇₅Ge₀.₂₅(001) under SiO₂ (at Si64, which was bonded to three Si and one Ge), from the valence edge of Si₀.₇₅Ge₀.₂₅", "note": "In charge −2 the atoms ended in different forms in HSE06 and r²SCAN, so part of their difference is one of structure.", "HSE06": -0.39, "HISS": -0.28, "TASK": -0.62, "r²SCAN": -0.51}]}, {"quantity": "the level +1/0, in eV over the valence edge that each member names", "methods_and_checks": [{"for": ["0%: a vacancy of Si, 7.6 Å into the Si from interface 1, Si(001) under SiO₂ (at Si64, which was bonded to four Si), from the valence edge of Si"], "about": "Plane-wave PAW DFT, with waves that fade out about a cutoff of 510 eV and end at 561, the one k-point (¼, ¼, ¼) and 0.01 eV of Gaussian smearing. The meta-GGA r²SCAN and the screened hybrid HSE06 each relaxed all the atoms, at a fixed lattice. Each cell is a periodic stack of 200 to 350 atoms or so, and a charge's images are corrected for in a model of layered dielectrics. Each charge has the lowest form that a search found near that site with the charge kept at the defect. Where a level lies outside the stack's gap, one of its charges is only metastable, and may lie several eV over a form that gives its carrier to the bands. A layer's band edges are calculated apart, in the same functional on a k-mesh, and lined up by the potential at its inner atoms. They are the bulk material's, and lack a thin layer's confinement, though a monolayer's are those of the lone sheet. A crystal's have r²SCAN's shift from spin–orbit coupling, which nothing else has, and a glass's lie in the tails of its bands. Against 10 measured levels of dangling bonds at Si and SiC under SiO₂, HSE06 was 0.58 eV off on average (28% of the gap). That failed our check, as it did no better between like cases than predicting no change. On Si its +1/0 levels were on average 0.31 eV too low (28%), and its 0/−1 levels 0.13 eV too high (12%). On SiC those of a C adatom over a second-layer C, which may not be the measured centre, were 2.01 eV too high (62%). Against 46 measured levels of main-group defects in bulk crystals, placed in the middle of such stacks' channels, HSE06 gave a value for 43, and was 0.13 eV off on average (7% of the gap). That missed our marks, but beat predicting no change between like cases. Against 24 measured levels of transition metals placed likewise, HSE06 was 0.18 eV off on average (13% of the gap). That passed our check. Against 9 measured levels in insulators, which are less surely assigned, HSE06 gave a value for 7, and was 0.54 eV off on average (8% of the insulator's calculated gap), mostly too low. That missed our marks, but beat predicting no change between like cases. Against 36 measured valence offsets at insulators, HSE06 was 0.73 eV off on average (36% of their size), mostly too low. That missed our marks, but beat predicting no change between like cases. HSE06's isotropic hyperfine couplings were a median of 22% from 9 measured ones. That missed our marks, but beat predicting no change between like cases. On SiO₂ on Si(001) (model 3): The disorder of so small a cell leaves a built-in field of about 0.5 V/nm in the film, in HSE06, which shifts its levels with depth."}, {"for": ["25%: a vacancy of Si, 7.8 Å into the Si₀.₇₅Ge₀.₂₅ from interface 1, strained Si₀.₇₅Ge₀.₂₅(001) under SiO₂ (at Si64, which was bonded to three Si and one Ge), from the valence edge of Si₀.₇₅Ge₀.₂₅"], "about": "Plane-wave PAW DFT, with waves that fade out about a cutoff of 510 eV and end at 561, the one k-point (¼, ¼, ¼) and 0.01 eV of Gaussian smearing. The meta-GGA r²SCAN and the screened hybrid HSE06 each relaxed all the atoms, at a fixed lattice. Each cell is a periodic stack of 200 to 350 atoms or so, and a charge's images are corrected for in a model of layered dielectrics. Each charge has the lowest form that a search found near that site with the charge kept at the defect. Where a level lies outside the stack's gap, one of its charges is only metastable, and may lie several eV over a form that gives its carrier to the bands. A layer's band edges are calculated apart, in the same functional on a k-mesh, and lined up by the potential at its inner atoms. They are the bulk material's, and lack a thin layer's confinement, though a monolayer's are those of the lone sheet. A crystal's have r²SCAN's shift from spin–orbit coupling, which nothing else has, and a glass's lie in the tails of its bands. Against 10 measured levels of dangling bonds at Si and SiC under SiO₂, HSE06 was 0.58 eV off on average (28% of the gap). That failed our check, as it did no better between like cases than predicting no change. On Si its +1/0 levels were on average 0.31 eV too low (28%), and its 0/−1 levels 0.13 eV too high (12%). On SiC those of a C adatom over a second-layer C, which may not be the measured centre, were 2.01 eV too high (62%). Against 46 measured levels of main-group defects in bulk crystals, placed in the middle of such stacks' channels, HSE06 gave a value for 43, and was 0.13 eV off on average (7% of the gap). That missed our marks, but beat predicting no change between like cases. Against 24 measured levels of transition metals placed likewise, HSE06 was 0.18 eV off on average (13% of the gap). That passed our check. Against 9 measured levels in insulators, which are less surely assigned, HSE06 gave a value for 7, and was 0.54 eV off on average (8% of the insulator's calculated gap), mostly too low. That missed our marks, but beat predicting no change between like cases. Against 36 measured valence offsets at insulators, HSE06 was 0.73 eV off on average (36% of their size), mostly too low. That missed our marks, but beat predicting no change between like cases. HSE06's isotropic hyperfine couplings were a median of 22% from 9 measured ones. That missed our marks, but beat predicting no change between like cases. On SiO₂ on strained Si₀.₇₅Ge₀.₂₅(001): The disorder of so small a cell leaves a built-in field of about 0.5 V/nm in the film, in HSE06, which shifts its levels with depth. The alloy's order has two planes of pure Si and two of half Ge in turn, which a trend with depth will follow. The three planes beside interface 2 have no Ge."}], "members": [{"member": "0%: a vacancy of Si, 7.6 Å into the Si from interface 1, Si(001) under SiO₂ (at Si64, which was bonded to four Si), from the valence edge of Si", "TASK": -0.05, "r²SCAN": 0.06}, {"member": "25%: a vacancy of Si, 7.8 Å into the Si₀.₇₅Ge₀.₂₅ from interface 1, strained Si₀.₇₅Ge₀.₂₅(001) under SiO₂ (at Si64, which was bonded to three Si and one Ge), from the valence edge of Si₀.₇₅Ge₀.₂₅", "note": "In charge −2 the atoms ended in different forms in HSE06 and r²SCAN, so part of their difference is one of structure.", "HSE06": -0.16, "HISS": 0.07, "r²SCAN": -0.28}]}, {"quantity": "the level 0/−1, in eV over the valence edge that each member names", "methods_and_checks": [{"for": ["0%: a vacancy of Si, 7.6 Å into the Si from interface 1, Si(001) under SiO₂ (at Si64, which was bonded to four Si), from the valence edge of Si"], "about": "Plane-wave PAW DFT, with waves that fade out about a cutoff of 510 eV and end at 561, the one k-point (¼, ¼, ¼) and 0.01 eV of Gaussian smearing. The meta-GGA r²SCAN and the screened hybrid HSE06 each relaxed all the atoms, at a fixed lattice. Each cell is a periodic stack of 200 to 350 atoms or so, and a charge's images are corrected for in a model of layered dielectrics. Each charge has the lowest form that a search found near that site with the charge kept at the defect. Where a level lies outside the stack's gap, one of its charges is only metastable, and may lie several eV over a form that gives its carrier to the bands. A layer's band edges are calculated apart, in the same functional on a k-mesh, and lined up by the potential at its inner atoms. They are the bulk material's, and lack a thin layer's confinement, though a monolayer's are those of the lone sheet. A crystal's have r²SCAN's shift from spin–orbit coupling, which nothing else has, and a glass's lie in the tails of its bands. Against 10 measured levels of dangling bonds at Si and SiC under SiO₂, HSE06 was 0.58 eV off on average (28% of the gap). That failed our check, as it did no better between like cases than predicting no change. On Si its +1/0 levels were on average 0.31 eV too low (28%), and its 0/−1 levels 0.13 eV too high (12%). On SiC those of a C adatom over a second-layer C, which may not be the measured centre, were 2.01 eV too high (62%). Against 46 measured levels of main-group defects in bulk crystals, placed in the middle of such stacks' channels, HSE06 gave a value for 43, and was 0.13 eV off on average (7% of the gap). That missed our marks, but beat predicting no change between like cases. Against 24 measured levels of transition metals placed likewise, HSE06 was 0.18 eV off on average (13% of the gap). That passed our check. Against 9 measured levels in insulators, which are less surely assigned, HSE06 gave a value for 7, and was 0.54 eV off on average (8% of the insulator's calculated gap), mostly too low. That missed our marks, but beat predicting no change between like cases. Against 36 measured valence offsets at insulators, HSE06 was 0.73 eV off on average (36% of their size), mostly too low. That missed our marks, but beat predicting no change between like cases. HSE06's isotropic hyperfine couplings were a median of 22% from 9 measured ones. That missed our marks, but beat predicting no change between like cases. On SiO₂ on Si(001) (model 3): The disorder of so small a cell leaves a built-in field of about 0.5 V/nm in the film, in HSE06, which shifts its levels with depth."}, {"for": ["25%: a vacancy of Si, 7.8 Å into the Si₀.₇₅Ge₀.₂₅ from interface 1, strained Si₀.₇₅Ge₀.₂₅(001) under SiO₂ (at Si64, which was bonded to three Si and one Ge), from the valence edge of Si₀.₇₅Ge₀.₂₅"], "about": "Plane-wave PAW DFT, with waves that fade out about a cutoff of 510 eV and end at 561, the one k-point (¼, ¼, ¼) and 0.01 eV of Gaussian smearing. The meta-GGA r²SCAN and the screened hybrid HSE06 each relaxed all the atoms, at a fixed lattice. Each cell is a periodic stack of 200 to 350 atoms or so, and a charge's images are corrected for in a model of layered dielectrics. Each charge has the lowest form that a search found near that site with the charge kept at the defect. Where a level lies outside the stack's gap, one of its charges is only metastable, and may lie several eV over a form that gives its carrier to the bands. A layer's band edges are calculated apart, in the same functional on a k-mesh, and lined up by the potential at its inner atoms. They are the bulk material's, and lack a thin layer's confinement, though a monolayer's are those of the lone sheet. A crystal's have r²SCAN's shift from spin–orbit coupling, which nothing else has, and a glass's lie in the tails of its bands. Against 10 measured levels of dangling bonds at Si and SiC under SiO₂, HSE06 was 0.58 eV off on average (28% of the gap). That failed our check, as it did no better between like cases than predicting no change. On Si its +1/0 levels were on average 0.31 eV too low (28%), and its 0/−1 levels 0.13 eV too high (12%). On SiC those of a C adatom over a second-layer C, which may not be the measured centre, were 2.01 eV too high (62%). Against 46 measured levels of main-group defects in bulk crystals, placed in the middle of such stacks' channels, HSE06 gave a value for 43, and was 0.13 eV off on average (7% of the gap). That missed our marks, but beat predicting no change between like cases. Against 24 measured levels of transition metals placed likewise, HSE06 was 0.18 eV off on average (13% of the gap). That passed our check. Against 9 measured levels in insulators, which are less surely assigned, HSE06 gave a value for 7, and was 0.54 eV off on average (8% of the insulator's calculated gap), mostly too low. That missed our marks, but beat predicting no change between like cases. Against 36 measured valence offsets at insulators, HSE06 was 0.73 eV off on average (36% of their size), mostly too low. That missed our marks, but beat predicting no change between like cases. HSE06's isotropic hyperfine couplings were a median of 22% from 9 measured ones. That missed our marks, but beat predicting no change between like cases. On SiO₂ on strained Si₀.₇₅Ge₀.₂₅(001): The disorder of so small a cell leaves a built-in field of about 0.5 V/nm in the film, in HSE06, which shifts its levels with depth. The alloy's order has two planes of pure Si and two of half Ge in turn, which a trend with depth will follow. The three planes beside interface 2 have no Ge."}, {"for": ["50%: a vacancy of Si, 7.9 Å into the Si₀.₅Ge₀.₅ from interface 1, strained Si₀.₅Ge₀.₅(001) under SiO₂ (at Si64, which was bonded to two Ge and two Si), from the valence edge of Si₀.₅Ge₀.₅"], "about": "Plane-wave PAW DFT, with waves that fade out about a cutoff of 510 eV and end at 561, the one k-point (¼, ¼, ¼) and 0.01 eV of Gaussian smearing. The meta-GGA r²SCAN and the screened hybrid HSE06 each relaxed all the atoms, at a fixed lattice. Each cell is a periodic stack of 200 to 350 atoms or so, and a charge's images are corrected for in a model of layered dielectrics. Each charge has the lowest form that a search found near that site with the charge kept at the defect. Where a level lies outside the stack's gap, one of its charges is only metastable, and may lie several eV over a form that gives its carrier to the bands. A layer's band edges are calculated apart, in the same functional on a k-mesh, and lined up by the potential at its inner atoms. They are the bulk material's, and lack a thin layer's confinement, though a monolayer's are those of the lone sheet. A crystal's have r²SCAN's shift from spin–orbit coupling, which nothing else has, and a glass's lie in the tails of its bands. Against 10 measured levels of dangling bonds at Si and SiC under SiO₂, HSE06 was 0.58 eV off on average (28% of the gap). That failed our check, as it did no better between like cases than predicting no change. On Si its +1/0 levels were on average 0.31 eV too low (28%), and its 0/−1 levels 0.13 eV too high (12%). On SiC those of a C adatom over a second-layer C, which may not be the measured centre, were 2.01 eV too high (62%). Against 46 measured levels of main-group defects in bulk crystals, placed in the middle of such stacks' channels, HSE06 gave a value for 43, and was 0.13 eV off on average (7% of the gap). That missed our marks, but beat predicting no change between like cases. Against 24 measured levels of transition metals placed likewise, HSE06 was 0.18 eV off on average (13% of the gap). That passed our check. Against 9 measured levels in insulators, which are less surely assigned, HSE06 gave a value for 7, and was 0.54 eV off on average (8% of the insulator's calculated gap), mostly too low. That missed our marks, but beat predicting no change between like cases. Against 36 measured valence offsets at insulators, HSE06 was 0.73 eV off on average (36% of their size), mostly too low. That missed our marks, but beat predicting no change between like cases. HSE06's isotropic hyperfine couplings were a median of 22% from 9 measured ones. That missed our marks, but beat predicting no change between like cases. On SiO₂ on strained Si₀.₅Ge₀.₅(001): The disorder of so small a cell leaves a built-in field of about 0.5 V/nm in the film, in HSE06, which shifts its levels with depth."}], "members": [{"member": "0%: a vacancy of Si, 7.6 Å into the Si from interface 1, Si(001) under SiO₂ (at Si64, which was bonded to four Si), from the valence edge of Si", "HISS": 0.84, "TASK": 0.47, "r²SCAN": 0.4}, {"member": "25%: a vacancy of Si, 7.8 Å into the Si₀.₇₅Ge₀.₂₅ from interface 1, strained Si₀.₇₅Ge₀.₂₅(001) under SiO₂ (at Si64, which was bonded to three Si and one Ge), from the valence edge of Si₀.₇₅Ge₀.₂₅", "note": "In charge −2 the atoms ended in different forms in HSE06 and r²SCAN, so part of their difference is one of structure.", "HISS": 0.6, "TASK": 0.22, "r²SCAN": 0.25}, {"member": "50%: a vacancy of Si, 7.9 Å into the Si₀.₅Ge₀.₅ from interface 1, strained Si₀.₅Ge₀.₅(001) under SiO₂ (at Si64, which was bonded to two Ge and two Si), from the valence edge of Si₀.₅Ge₀.₅", "note": "In HSE06's charge −3 a neighbouring Si has moved into the vacant site and left its own, which makes another defect. So a level between such a charge and another joins two different defects. In charge −3 the atoms ended in different forms in HSE06 and r²SCAN, so part of their difference is one of structure.", "HSE06": 0.25, "HISS": 0.47, "TASK": 0.16, "r²SCAN": 0.03}]}, {"quantity": "the level −1/−2, in eV over the valence edge that each member names", "methods_and_checks": [{"for": ["0%: a vacancy of Si, 7.6 Å into the Si from interface 1, Si(001) under SiO₂ (at Si64, which was bonded to four Si), from the valence edge of Si"], "about": "Plane-wave PAW DFT, with waves that fade out about a cutoff of 510 eV and end at 561, the one k-point (¼, ¼, ¼) and 0.01 eV of Gaussian smearing. The meta-GGA r²SCAN and the screened hybrid HSE06 each relaxed all the atoms, at a fixed lattice. Each cell is a periodic stack of 200 to 350 atoms or so, and a charge's images are corrected for in a model of layered dielectrics. Each charge has the lowest form that a search found near that site with the charge kept at the defect. Where a level lies outside the stack's gap, one of its charges is only metastable, and may lie several eV over a form that gives its carrier to the bands. A layer's band edges are calculated apart, in the same functional on a k-mesh, and lined up by the potential at its inner atoms. They are the bulk material's, and lack a thin layer's confinement, though a monolayer's are those of the lone sheet. A crystal's have r²SCAN's shift from spin–orbit coupling, which nothing else has, and a glass's lie in the tails of its bands. Against 10 measured levels of dangling bonds at Si and SiC under SiO₂, HSE06 was 0.58 eV off on average (28% of the gap). That failed our check, as it did no better between like cases than predicting no change. On Si its +1/0 levels were on average 0.31 eV too low (28%), and its 0/−1 levels 0.13 eV too high (12%). On SiC those of a C adatom over a second-layer C, which may not be the measured centre, were 2.01 eV too high (62%). Against 46 measured levels of main-group defects in bulk crystals, placed in the middle of such stacks' channels, HSE06 gave a value for 43, and was 0.13 eV off on average (7% of the gap). That missed our marks, but beat predicting no change between like cases. Against 24 measured levels of transition metals placed likewise, HSE06 was 0.18 eV off on average (13% of the gap). That passed our check. Against 9 measured levels in insulators, which are less surely assigned, HSE06 gave a value for 7, and was 0.54 eV off on average (8% of the insulator's calculated gap), mostly too low. That missed our marks, but beat predicting no change between like cases. Against 36 measured valence offsets at insulators, HSE06 was 0.73 eV off on average (36% of their size), mostly too low. That missed our marks, but beat predicting no change between like cases. HSE06's isotropic hyperfine couplings were a median of 22% from 9 measured ones. That missed our marks, but beat predicting no change between like cases. On SiO₂ on Si(001) (model 3): The disorder of so small a cell leaves a built-in field of about 0.5 V/nm in the film, in HSE06, which shifts its levels with depth."}, {"for": ["25%: a vacancy of Si, 7.8 Å into the Si₀.₇₅Ge₀.₂₅ from interface 1, strained Si₀.₇₅Ge₀.₂₅(001) under SiO₂ (at Si64, which was bonded to three Si and one Ge), from the valence edge of Si₀.₇₅Ge₀.₂₅"], "about": "Plane-wave PAW DFT, with waves that fade out about a cutoff of 510 eV and end at 561, the one k-point (¼, ¼, ¼) and 0.01 eV of Gaussian smearing. The meta-GGA r²SCAN and the screened hybrid HSE06 each relaxed all the atoms, at a fixed lattice. Each cell is a periodic stack of 200 to 350 atoms or so, and a charge's images are corrected for in a model of layered dielectrics. Each charge has the lowest form that a search found near that site with the charge kept at the defect. Where a level lies outside the stack's gap, one of its charges is only metastable, and may lie several eV over a form that gives its carrier to the bands. A layer's band edges are calculated apart, in the same functional on a k-mesh, and lined up by the potential at its inner atoms. They are the bulk material's, and lack a thin layer's confinement, though a monolayer's are those of the lone sheet. A crystal's have r²SCAN's shift from spin–orbit coupling, which nothing else has, and a glass's lie in the tails of its bands. Against 10 measured levels of dangling bonds at Si and SiC under SiO₂, HSE06 was 0.58 eV off on average (28% of the gap). That failed our check, as it did no better between like cases than predicting no change. On Si its +1/0 levels were on average 0.31 eV too low (28%), and its 0/−1 levels 0.13 eV too high (12%). On SiC those of a C adatom over a second-layer C, which may not be the measured centre, were 2.01 eV too high (62%). Against 46 measured levels of main-group defects in bulk crystals, placed in the middle of such stacks' channels, HSE06 gave a value for 43, and was 0.13 eV off on average (7% of the gap). That missed our marks, but beat predicting no change between like cases. Against 24 measured levels of transition metals placed likewise, HSE06 was 0.18 eV off on average (13% of the gap). That passed our check. Against 9 measured levels in insulators, which are less surely assigned, HSE06 gave a value for 7, and was 0.54 eV off on average (8% of the insulator's calculated gap), mostly too low. That missed our marks, but beat predicting no change between like cases. Against 36 measured valence offsets at insulators, HSE06 was 0.73 eV off on average (36% of their size), mostly too low. That missed our marks, but beat predicting no change between like cases. HSE06's isotropic hyperfine couplings were a median of 22% from 9 measured ones. That missed our marks, but beat predicting no change between like cases. On SiO₂ on strained Si₀.₇₅Ge₀.₂₅(001): The disorder of so small a cell leaves a built-in field of about 0.5 V/nm in the film, in HSE06, which shifts its levels with depth. The alloy's order has two planes of pure Si and two of half Ge in turn, which a trend with depth will follow. The three planes beside interface 2 have no Ge."}, {"for": ["50%: a vacancy of Si, 7.9 Å into the Si₀.₅Ge₀.₅ from interface 1, strained Si₀.₅Ge₀.₅(001) under SiO₂ (at Si64, which was bonded to two Ge and two Si), from the valence edge of Si₀.₅Ge₀.₅"], "about": "Plane-wave PAW DFT, with waves that fade out about a cutoff of 510 eV and end at 561, the one k-point (¼, ¼, ¼) and 0.01 eV of Gaussian smearing. The meta-GGA r²SCAN and the screened hybrid HSE06 each relaxed all the atoms, at a fixed lattice. Each cell is a periodic stack of 200 to 350 atoms or so, and a charge's images are corrected for in a model of layered dielectrics. Each charge has the lowest form that a search found near that site with the charge kept at the defect. Where a level lies outside the stack's gap, one of its charges is only metastable, and may lie several eV over a form that gives its carrier to the bands. A layer's band edges are calculated apart, in the same functional on a k-mesh, and lined up by the potential at its inner atoms. They are the bulk material's, and lack a thin layer's confinement, though a monolayer's are those of the lone sheet. A crystal's have r²SCAN's shift from spin–orbit coupling, which nothing else has, and a glass's lie in the tails of its bands. Against 10 measured levels of dangling bonds at Si and SiC under SiO₂, HSE06 was 0.58 eV off on average (28% of the gap). That failed our check, as it did no better between like cases than predicting no change. On Si its +1/0 levels were on average 0.31 eV too low (28%), and its 0/−1 levels 0.13 eV too high (12%). On SiC those of a C adatom over a second-layer C, which may not be the measured centre, were 2.01 eV too high (62%). Against 46 measured levels of main-group defects in bulk crystals, placed in the middle of such stacks' channels, HSE06 gave a value for 43, and was 0.13 eV off on average (7% of the gap). That missed our marks, but beat predicting no change between like cases. Against 24 measured levels of transition metals placed likewise, HSE06 was 0.18 eV off on average (13% of the gap). That passed our check. Against 9 measured levels in insulators, which are less surely assigned, HSE06 gave a value for 7, and was 0.54 eV off on average (8% of the insulator's calculated gap), mostly too low. That missed our marks, but beat predicting no change between like cases. Against 36 measured valence offsets at insulators, HSE06 was 0.73 eV off on average (36% of their size), mostly too low. That missed our marks, but beat predicting no change between like cases. HSE06's isotropic hyperfine couplings were a median of 22% from 9 measured ones. That missed our marks, but beat predicting no change between like cases. On SiO₂ on strained Si₀.₅Ge₀.₅(001): The disorder of so small a cell leaves a built-in field of about 0.5 V/nm in the film, in HSE06, which shifts its levels with depth."}], "members": [{"member": "0%: a vacancy of Si, 7.6 Å into the Si from interface 1, Si(001) under SiO₂ (at Si64, which was bonded to four Si), from the valence edge of Si", "HSE06": 0.95, "HISS": 1.3, "r²SCAN": 0.75}, {"member": "25%: a vacancy of Si, 7.8 Å into the Si₀.₇₅Ge₀.₂₅ from interface 1, strained Si₀.₇₅Ge₀.₂₅(001) under SiO₂ (at Si64, which was bonded to three Si and one Ge), from the valence edge of Si₀.₇₅Ge₀.₂₅", "note": "In charge −2 the atoms ended in different forms in HSE06 and r²SCAN, so part of their difference is one of structure."}, {"member": "50%: a vacancy of Si, 7.9 Å into the Si₀.₅Ge₀.₅ from interface 1, strained Si₀.₅Ge₀.₅(001) under SiO₂ (at Si64, which was bonded to two Ge and two Si), from the valence edge of Si₀.₅Ge₀.₅", "note": "In HSE06's charge −3 a neighbouring Si has moved into the vacant site and left its own, which makes another defect. So a level between such a charge and another joins two different defects. In charge −3 the atoms ended in different forms in HSE06 and r²SCAN, so part of their difference is one of structure.", "HSE06": 0.5}]}, {"quantity": "the formation energy of charge +2, in eV, with atoms exchanged with their elements and the Fermi level at the valence edge that each member names", "methods_and_checks": [{"for": ["0%: a vacancy of Si, 7.6 Å into the Si from interface 1, Si(001) under SiO₂ (at Si64, which was bonded to four Si), from the valence edge of Si"], "about": "Plane-wave PAW DFT, with waves that fade out about a cutoff of 510 eV and end at 561, the one k-point (¼, ¼, ¼) and 0.01 eV of Gaussian smearing. The meta-GGA r²SCAN and the screened hybrid HSE06 each relaxed all the atoms, at a fixed lattice. Each cell is a periodic stack of 200 to 350 atoms or so, and a charge's images are corrected for in a model of layered dielectrics. Each charge has the lowest form that a search found near that site with the charge kept at the defect. Where a level lies outside the stack's gap, one of its charges is only metastable, and may lie several eV over a form that gives its carrier to the bands. A layer's band edges are calculated apart, in the same functional on a k-mesh, and lined up by the potential at its inner atoms. They are the bulk material's, and lack a thin layer's confinement, though a monolayer's are those of the lone sheet. A crystal's have r²SCAN's shift from spin–orbit coupling, which nothing else has, and a glass's lie in the tails of its bands. Against 10 measured levels of dangling bonds at Si and SiC under SiO₂, HSE06 was 0.58 eV off on average (28% of the gap). That failed our check, as it did no better between like cases than predicting no change. On Si its +1/0 levels were on average 0.31 eV too low (28%), and its 0/−1 levels 0.13 eV too high (12%). On SiC those of a C adatom over a second-layer C, which may not be the measured centre, were 2.01 eV too high (62%). Against 46 measured levels of main-group defects in bulk crystals, placed in the middle of such stacks' channels, HSE06 gave a value for 43, and was 0.13 eV off on average (7% of the gap). That missed our marks, but beat predicting no change between like cases. Against 24 measured levels of transition metals placed likewise, HSE06 was 0.18 eV off on average (13% of the gap). That passed our check. Against 9 measured levels in insulators, which are less surely assigned, HSE06 gave a value for 7, and was 0.54 eV off on average (8% of the insulator's calculated gap), mostly too low. That missed our marks, but beat predicting no change between like cases. Against 36 measured valence offsets at insulators, HSE06 was 0.73 eV off on average (36% of their size), mostly too low. That missed our marks, but beat predicting no change between like cases. HSE06's isotropic hyperfine couplings were a median of 22% from 9 measured ones. That missed our marks, but beat predicting no change between like cases. On SiO₂ on Si(001) (model 3): The disorder of so small a cell leaves a built-in field of about 0.5 V/nm in the film, in HSE06, which shifts its levels with depth."}, {"for": ["25%: a vacancy of Si, 7.8 Å into the Si₀.₇₅Ge₀.₂₅ from interface 1, strained Si₀.₇₅Ge₀.₂₅(001) under SiO₂ (at Si64, which was bonded to three Si and one Ge), from the valence edge of Si₀.₇₅Ge₀.₂₅"], "about": "Plane-wave PAW DFT, with waves that fade out about a cutoff of 510 eV and end at 561, the one k-point (¼, ¼, ¼) and 0.01 eV of Gaussian smearing. The meta-GGA r²SCAN and the screened hybrid HSE06 each relaxed all the atoms, at a fixed lattice. Each cell is a periodic stack of 200 to 350 atoms or so, and a charge's images are corrected for in a model of layered dielectrics. Each charge has the lowest form that a search found near that site with the charge kept at the defect. Where a level lies outside the stack's gap, one of its charges is only metastable, and may lie several eV over a form that gives its carrier to the bands. A layer's band edges are calculated apart, in the same functional on a k-mesh, and lined up by the potential at its inner atoms. They are the bulk material's, and lack a thin layer's confinement, though a monolayer's are those of the lone sheet. A crystal's have r²SCAN's shift from spin–orbit coupling, which nothing else has, and a glass's lie in the tails of its bands. Against 10 measured levels of dangling bonds at Si and SiC under SiO₂, HSE06 was 0.58 eV off on average (28% of the gap). That failed our check, as it did no better between like cases than predicting no change. On Si its +1/0 levels were on average 0.31 eV too low (28%), and its 0/−1 levels 0.13 eV too high (12%). On SiC those of a C adatom over a second-layer C, which may not be the measured centre, were 2.01 eV too high (62%). Against 46 measured levels of main-group defects in bulk crystals, placed in the middle of such stacks' channels, HSE06 gave a value for 43, and was 0.13 eV off on average (7% of the gap). That missed our marks, but beat predicting no change between like cases. Against 24 measured levels of transition metals placed likewise, HSE06 was 0.18 eV off on average (13% of the gap). That passed our check. Against 9 measured levels in insulators, which are less surely assigned, HSE06 gave a value for 7, and was 0.54 eV off on average (8% of the insulator's calculated gap), mostly too low. That missed our marks, but beat predicting no change between like cases. Against 36 measured valence offsets at insulators, HSE06 was 0.73 eV off on average (36% of their size), mostly too low. That missed our marks, but beat predicting no change between like cases. HSE06's isotropic hyperfine couplings were a median of 22% from 9 measured ones. That missed our marks, but beat predicting no change between like cases. On SiO₂ on strained Si₀.₇₅Ge₀.₂₅(001): The disorder of so small a cell leaves a built-in field of about 0.5 V/nm in the film, in HSE06, which shifts its levels with depth. The alloy's order has two planes of pure Si and two of half Ge in turn, which a trend with depth will follow. The three planes beside interface 2 have no Ge."}], "members": [{"member": "0%: a vacancy of Si, 7.6 Å into the Si from interface 1, Si(001) under SiO₂ (at Si64, which was bonded to four Si), from the valence edge of Si", "HSE06": 4.1, "HISS": 4.25, "r²SCAN": 4.2}, {"member": "25%: a vacancy of Si, 7.8 Å into the Si₀.₇₅Ge₀.₂₅ from interface 1, strained Si₀.₇₅Ge₀.₂₅(001) under SiO₂ (at Si64, which was bonded to three Si and one Ge), from the valence edge of Si₀.₇₅Ge₀.₂₅", "note": "In charge −2 the atoms ended in different forms in HSE06 and r²SCAN, so part of their difference is one of structure.", "HSE06": 4.21, "HISS": 4.48, "r²SCAN": 4.29}], "agreement": {"margin": 0.05, "all methods": {"on_each_member's_sign": {"agree": 2, "disagree": 0}, "on_each_pair's_order": {"agree": 1, "disagree": 0}}, "HISS against HSE06": {"on_each_member's_sign": {"agree": 2, "disagree": 0}, "on_each_pair's_order": {"agree": 1, "disagree": 0}, "mean_difference": 0.21, "mean_absolute_difference_as_percent_of_the_mean_size": 5.1, "mean_absolute_difference_in_changes_between_members_as_percent_of_their_mean_size": 109.1}, "r²SCAN against HSE06": {"on_each_member's_sign": {"agree": 2, "disagree": 0}, "on_each_pair's_order": {"agree": 1, "disagree": 0}, "mean_difference": 0.09, "mean_absolute_difference_as_percent_of_the_mean_size": 2.2, "mean_absolute_difference_in_changes_between_members_as_percent_of_their_mean_size": 18.2}}}, {"quantity": "the formation energy of charge +1, in eV, with atoms exchanged with their elements and the Fermi level at the valence edge that each member names", "methods_and_checks": [{"for": ["0%: a vacancy of Si, 7.6 Å into the Si from interface 1, Si(001) under SiO₂ (at Si64, which was bonded to four Si), from the valence edge of Si"], "about": "Plane-wave PAW DFT, with waves that fade out about a cutoff of 510 eV and end at 561, the one k-point (¼, ¼, ¼) and 0.01 eV of Gaussian smearing. The meta-GGA r²SCAN and the screened hybrid HSE06 each relaxed all the atoms, at a fixed lattice. Each cell is a periodic stack of 200 to 350 atoms or so, and a charge's images are corrected for in a model of layered dielectrics. Each charge has the lowest form that a search found near that site with the charge kept at the defect. Where a level lies outside the stack's gap, one of its charges is only metastable, and may lie several eV over a form that gives its carrier to the bands. A layer's band edges are calculated apart, in the same functional on a k-mesh, and lined up by the potential at its inner atoms. They are the bulk material's, and lack a thin layer's confinement, though a monolayer's are those of the lone sheet. A crystal's have r²SCAN's shift from spin–orbit coupling, which nothing else has, and a glass's lie in the tails of its bands. Against 10 measured levels of dangling bonds at Si and SiC under SiO₂, HSE06 was 0.58 eV off on average (28% of the gap). That failed our check, as it did no better between like cases than predicting no change. On Si its +1/0 levels were on average 0.31 eV too low (28%), and its 0/−1 levels 0.13 eV too high (12%). On SiC those of a C adatom over a second-layer C, which may not be the measured centre, were 2.01 eV too high (62%). Against 46 measured levels of main-group defects in bulk crystals, placed in the middle of such stacks' channels, HSE06 gave a value for 43, and was 0.13 eV off on average (7% of the gap). That missed our marks, but beat predicting no change between like cases. Against 24 measured levels of transition metals placed likewise, HSE06 was 0.18 eV off on average (13% of the gap). That passed our check. Against 9 measured levels in insulators, which are less surely assigned, HSE06 gave a value for 7, and was 0.54 eV off on average (8% of the insulator's calculated gap), mostly too low. That missed our marks, but beat predicting no change between like cases. Against 36 measured valence offsets at insulators, HSE06 was 0.73 eV off on average (36% of their size), mostly too low. That missed our marks, but beat predicting no change between like cases. HSE06's isotropic hyperfine couplings were a median of 22% from 9 measured ones. That missed our marks, but beat predicting no change between like cases. On SiO₂ on Si(001) (model 3): The disorder of so small a cell leaves a built-in field of about 0.5 V/nm in the film, in HSE06, which shifts its levels with depth."}, {"for": ["25%: a vacancy of Si, 7.8 Å into the Si₀.₇₅Ge₀.₂₅ from interface 1, strained Si₀.₇₅Ge₀.₂₅(001) under SiO₂ (at Si64, which was bonded to three Si and one Ge), from the valence edge of Si₀.₇₅Ge₀.₂₅"], "about": "Plane-wave PAW DFT, with waves that fade out about a cutoff of 510 eV and end at 561, the one k-point (¼, ¼, ¼) and 0.01 eV of Gaussian smearing. The meta-GGA r²SCAN and the screened hybrid HSE06 each relaxed all the atoms, at a fixed lattice. Each cell is a periodic stack of 200 to 350 atoms or so, and a charge's images are corrected for in a model of layered dielectrics. Each charge has the lowest form that a search found near that site with the charge kept at the defect. Where a level lies outside the stack's gap, one of its charges is only metastable, and may lie several eV over a form that gives its carrier to the bands. A layer's band edges are calculated apart, in the same functional on a k-mesh, and lined up by the potential at its inner atoms. They are the bulk material's, and lack a thin layer's confinement, though a monolayer's are those of the lone sheet. A crystal's have r²SCAN's shift from spin–orbit coupling, which nothing else has, and a glass's lie in the tails of its bands. Against 10 measured levels of dangling bonds at Si and SiC under SiO₂, HSE06 was 0.58 eV off on average (28% of the gap). That failed our check, as it did no better between like cases than predicting no change. On Si its +1/0 levels were on average 0.31 eV too low (28%), and its 0/−1 levels 0.13 eV too high (12%). On SiC those of a C adatom over a second-layer C, which may not be the measured centre, were 2.01 eV too high (62%). Against 46 measured levels of main-group defects in bulk crystals, placed in the middle of such stacks' channels, HSE06 gave a value for 43, and was 0.13 eV off on average (7% of the gap). That missed our marks, but beat predicting no change between like cases. Against 24 measured levels of transition metals placed likewise, HSE06 was 0.18 eV off on average (13% of the gap). That passed our check. Against 9 measured levels in insulators, which are less surely assigned, HSE06 gave a value for 7, and was 0.54 eV off on average (8% of the insulator's calculated gap), mostly too low. That missed our marks, but beat predicting no change between like cases. Against 36 measured valence offsets at insulators, HSE06 was 0.73 eV off on average (36% of their size), mostly too low. That missed our marks, but beat predicting no change between like cases. HSE06's isotropic hyperfine couplings were a median of 22% from 9 measured ones. That missed our marks, but beat predicting no change between like cases. On SiO₂ on strained Si₀.₇₅Ge₀.₂₅(001): The disorder of so small a cell leaves a built-in field of about 0.5 V/nm in the film, in HSE06, which shifts its levels with depth. The alloy's order has two planes of pure Si and two of half Ge in turn, which a trend with depth will follow. The three planes beside interface 2 have no Ge."}], "members": [{"member": "0%: a vacancy of Si, 7.6 Å into the Si from interface 1, Si(001) under SiO₂ (at Si64, which was bonded to four Si), from the valence edge of Si", "HSE06": 3.86, "HISS": 4.11, "r²SCAN": 3.83}, {"member": "25%: a vacancy of Si, 7.8 Å into the Si₀.₇₅Ge₀.₂₅ from interface 1, strained Si₀.₇₅Ge₀.₂₅(001) under SiO₂ (at Si64, which was bonded to three Si and one Ge), from the valence edge of Si₀.₇₅Ge₀.₂₅", "note": "In charge −2 the atoms ended in different forms in HSE06 and r²SCAN, so part of their difference is one of structure.", "HSE06": 3.82, "HISS": 4.19, "r²SCAN": 3.77}], "agreement": {"margin": 0.05, "all methods": {"on_each_member's_sign": {"agree": 2, "disagree": 0}, "on_each_pair's_order": {"agree": 0, "disagree": 1}}, "HISS against HSE06": {"on_each_member's_sign": {"agree": 2, "disagree": 0}, "on_each_pair's_order": {"agree": 0, "disagree": 0, "too_close_to_tell": 1}, "mean_difference": 0.31, "mean_absolute_difference_as_percent_of_the_mean_size": 8.1, "mean_absolute_difference_in_changes_between_members_as_percent_of_their_mean_size": null}, "r²SCAN against HSE06": {"on_each_member's_sign": {"agree": 2, "disagree": 0}, "on_each_pair's_order": {"agree": 0, "disagree": 0, "too_close_to_tell": 1}, "mean_difference": -0.04, "mean_absolute_difference_as_percent_of_the_mean_size": 1.0, "mean_absolute_difference_in_changes_between_members_as_percent_of_their_mean_size": null}}}, {"quantity": "the formation energy of charge 0, in eV, with atoms exchanged with their elements", "methods_and_checks": [{"for": ["0%: a vacancy of Si, 7.6 Å into the Si from interface 1, Si(001) under SiO₂ (at Si64, which was bonded to four Si), from the valence edge of Si"], "about": "Plane-wave PAW DFT, with waves that fade out about a cutoff of 510 eV and end at 561, the one k-point (¼, ¼, ¼) and 0.01 eV of Gaussian smearing. The meta-GGA r²SCAN and the screened hybrid HSE06 each relaxed all the atoms, at a fixed lattice. Each cell is a periodic stack of 200 to 350 atoms or so, and a charge's images are corrected for in a model of layered dielectrics. Each charge has the lowest form that a search found near that site with the charge kept at the defect. Where a level lies outside the stack's gap, one of its charges is only metastable, and may lie several eV over a form that gives its carrier to the bands. A layer's band edges are calculated apart, in the same functional on a k-mesh, and lined up by the potential at its inner atoms. They are the bulk material's, and lack a thin layer's confinement, though a monolayer's are those of the lone sheet. A crystal's have r²SCAN's shift from spin–orbit coupling, which nothing else has, and a glass's lie in the tails of its bands. Against 10 measured levels of dangling bonds at Si and SiC under SiO₂, HSE06 was 0.58 eV off on average (28% of the gap). That failed our check, as it did no better between like cases than predicting no change. On Si its +1/0 levels were on average 0.31 eV too low (28%), and its 0/−1 levels 0.13 eV too high (12%). On SiC those of a C adatom over a second-layer C, which may not be the measured centre, were 2.01 eV too high (62%). Against 46 measured levels of main-group defects in bulk crystals, placed in the middle of such stacks' channels, HSE06 gave a value for 43, and was 0.13 eV off on average (7% of the gap). That missed our marks, but beat predicting no change between like cases. Against 24 measured levels of transition metals placed likewise, HSE06 was 0.18 eV off on average (13% of the gap). That passed our check. Against 9 measured levels in insulators, which are less surely assigned, HSE06 gave a value for 7, and was 0.54 eV off on average (8% of the insulator's calculated gap), mostly too low. That missed our marks, but beat predicting no change between like cases. Against 36 measured valence offsets at insulators, HSE06 was 0.73 eV off on average (36% of their size), mostly too low. That missed our marks, but beat predicting no change between like cases. HSE06's isotropic hyperfine couplings were a median of 22% from 9 measured ones. That missed our marks, but beat predicting no change between like cases. On SiO₂ on Si(001) (model 3): The disorder of so small a cell leaves a built-in field of about 0.5 V/nm in the film, in HSE06, which shifts its levels with depth."}, {"for": ["25%: a vacancy of Si, 7.8 Å into the Si₀.₇₅Ge₀.₂₅ from interface 1, strained Si₀.₇₅Ge₀.₂₅(001) under SiO₂ (at Si64, which was bonded to three Si and one Ge), from the valence edge of Si₀.₇₅Ge₀.₂₅"], "about": "Plane-wave PAW DFT, with waves that fade out about a cutoff of 510 eV and end at 561, the one k-point (¼, ¼, ¼) and 0.01 eV of Gaussian smearing. The meta-GGA r²SCAN and the screened hybrid HSE06 each relaxed all the atoms, at a fixed lattice. Each cell is a periodic stack of 200 to 350 atoms or so, and a charge's images are corrected for in a model of layered dielectrics. Each charge has the lowest form that a search found near that site with the charge kept at the defect. Where a level lies outside the stack's gap, one of its charges is only metastable, and may lie several eV over a form that gives its carrier to the bands. A layer's band edges are calculated apart, in the same functional on a k-mesh, and lined up by the potential at its inner atoms. They are the bulk material's, and lack a thin layer's confinement, though a monolayer's are those of the lone sheet. A crystal's have r²SCAN's shift from spin–orbit coupling, which nothing else has, and a glass's lie in the tails of its bands. Against 10 measured levels of dangling bonds at Si and SiC under SiO₂, HSE06 was 0.58 eV off on average (28% of the gap). That failed our check, as it did no better between like cases than predicting no change. On Si its +1/0 levels were on average 0.31 eV too low (28%), and its 0/−1 levels 0.13 eV too high (12%). On SiC those of a C adatom over a second-layer C, which may not be the measured centre, were 2.01 eV too high (62%). Against 46 measured levels of main-group defects in bulk crystals, placed in the middle of such stacks' channels, HSE06 gave a value for 43, and was 0.13 eV off on average (7% of the gap). That missed our marks, but beat predicting no change between like cases. Against 24 measured levels of transition metals placed likewise, HSE06 was 0.18 eV off on average (13% of the gap). That passed our check. Against 9 measured levels in insulators, which are less surely assigned, HSE06 gave a value for 7, and was 0.54 eV off on average (8% of the insulator's calculated gap), mostly too low. That missed our marks, but beat predicting no change between like cases. Against 36 measured valence offsets at insulators, HSE06 was 0.73 eV off on average (36% of their size), mostly too low. That missed our marks, but beat predicting no change between like cases. HSE06's isotropic hyperfine couplings were a median of 22% from 9 measured ones. That missed our marks, but beat predicting no change between like cases. On SiO₂ on strained Si₀.₇₅Ge₀.₂₅(001): The disorder of so small a cell leaves a built-in field of about 0.5 V/nm in the film, in HSE06, which shifts its levels with depth. The alloy's order has two planes of pure Si and two of half Ge in turn, which a trend with depth will follow. The three planes beside interface 2 have no Ge."}, {"for": ["50%: a vacancy of Si, 7.9 Å into the Si₀.₅Ge₀.₅ from interface 1, strained Si₀.₅Ge₀.₅(001) under SiO₂ (at Si64, which was bonded to two Ge and two Si), from the valence edge of Si₀.₅Ge₀.₅"], "about": "Plane-wave PAW DFT, with waves that fade out about a cutoff of 510 eV and end at 561, the one k-point (¼, ¼, ¼) and 0.01 eV of Gaussian smearing. The meta-GGA r²SCAN and the screened hybrid HSE06 each relaxed all the atoms, at a fixed lattice. Each cell is a periodic stack of 200 to 350 atoms or so, and a charge's images are corrected for in a model of layered dielectrics. Each charge has the lowest form that a search found near that site with the charge kept at the defect. Where a level lies outside the stack's gap, one of its charges is only metastable, and may lie several eV over a form that gives its carrier to the bands. A layer's band edges are calculated apart, in the same functional on a k-mesh, and lined up by the potential at its inner atoms. They are the bulk material's, and lack a thin layer's confinement, though a monolayer's are those of the lone sheet. A crystal's have r²SCAN's shift from spin–orbit coupling, which nothing else has, and a glass's lie in the tails of its bands. Against 10 measured levels of dangling bonds at Si and SiC under SiO₂, HSE06 was 0.58 eV off on average (28% of the gap). That failed our check, as it did no better between like cases than predicting no change. On Si its +1/0 levels were on average 0.31 eV too low (28%), and its 0/−1 levels 0.13 eV too high (12%). On SiC those of a C adatom over a second-layer C, which may not be the measured centre, were 2.01 eV too high (62%). Against 46 measured levels of main-group defects in bulk crystals, placed in the middle of such stacks' channels, HSE06 gave a value for 43, and was 0.13 eV off on average (7% of the gap). That missed our marks, but beat predicting no change between like cases. Against 24 measured levels of transition metals placed likewise, HSE06 was 0.18 eV off on average (13% of the gap). That passed our check. Against 9 measured levels in insulators, which are less surely assigned, HSE06 gave a value for 7, and was 0.54 eV off on average (8% of the insulator's calculated gap), mostly too low. That missed our marks, but beat predicting no change between like cases. Against 36 measured valence offsets at insulators, HSE06 was 0.73 eV off on average (36% of their size), mostly too low. That missed our marks, but beat predicting no change between like cases. HSE06's isotropic hyperfine couplings were a median of 22% from 9 measured ones. That missed our marks, but beat predicting no change between like cases. On SiO₂ on strained Si₀.₅Ge₀.₅(001): The disorder of so small a cell leaves a built-in field of about 0.5 V/nm in the film, in HSE06, which shifts its levels with depth."}], "members": [{"member": "0%: a vacancy of Si, 7.6 Å into the Si from interface 1, Si(001) under SiO₂ (at Si64, which was bonded to four Si), from the valence edge of Si", "HSE06": 4.0, "HISS": 4.56, "r²SCAN": 3.89}, {"member": "25%: a vacancy of Si, 7.8 Å into the Si₀.₇₅Ge₀.₂₅ from interface 1, strained Si₀.₇₅Ge₀.₂₅(001) under SiO₂ (at Si64, which was bonded to three Si and one Ge), from the valence edge of Si₀.₇₅Ge₀.₂₅", "note": "In charge −2 the atoms ended in different forms in HSE06 and r²SCAN, so part of their difference is one of structure.", "HSE06": 3.66, "HISS": 4.26, "r²SCAN": 3.49}, {"member": "50%: a vacancy of Si, 7.9 Å into the Si₀.₅Ge₀.₅ from interface 1, strained Si₀.₅Ge₀.₅(001) under SiO₂ (at Si64, which was bonded to two Ge and two Si), from the valence edge of Si₀.₅Ge₀.₅", "note": "In HSE06's charge −3 a neighbouring Si has moved into the vacant site and left its own, which makes another defect. So a level between such a charge and another joins two different defects. In charge −3 the atoms ended in different forms in HSE06 and r²SCAN, so part of their difference is one of structure.", "HSE06": 3.19, "HISS": 3.83, "r²SCAN": 3.06}], "agreement": {"margin": 0.05, "all methods": {"on_each_member's_sign": {"agree": 3, "disagree": 0}, "on_each_pair's_order": {"agree": 3, "disagree": 0}}, "HISS against HSE06": {"on_each_member's_sign": {"agree": 3, "disagree": 0}, "on_each_pair's_order": {"agree": 3, "disagree": 0}, "mean_difference": 0.6, "mean_absolute_difference_as_percent_of_the_mean_size": 16.6, "mean_absolute_difference_in_changes_between_members_as_percent_of_their_mean_size": 9.9}, "r²SCAN against HSE06": {"on_each_member's_sign": {"agree": 3, "disagree": 0}, "on_each_pair's_order": {"agree": 3, "disagree": 0}, "mean_difference": -0.137, "mean_absolute_difference_as_percent_of_the_mean_size": 3.8, "mean_absolute_difference_in_changes_between_members_as_percent_of_their_mean_size": 7.4}}}, {"quantity": "the formation energy of charge −1, in eV, with atoms exchanged with their elements and the Fermi level at the valence edge that each member names", "methods_and_checks": [{"for": ["0%: a vacancy of Si, 7.6 Å into the Si from interface 1, Si(001) under SiO₂ (at Si64, which was bonded to four Si), from the valence edge of Si"], "about": "Plane-wave PAW DFT, with waves that fade out about a cutoff of 510 eV and end at 561, the one k-point (¼, ¼, ¼) and 0.01 eV of Gaussian smearing. The meta-GGA r²SCAN and the screened hybrid HSE06 each relaxed all the atoms, at a fixed lattice. Each cell is a periodic stack of 200 to 350 atoms or so, and a charge's images are corrected for in a model of layered dielectrics. Each charge has the lowest form that a search found near that site with the charge kept at the defect. Where a level lies outside the stack's gap, one of its charges is only metastable, and may lie several eV over a form that gives its carrier to the bands. A layer's band edges are calculated apart, in the same functional on a k-mesh, and lined up by the potential at its inner atoms. They are the bulk material's, and lack a thin layer's confinement, though a monolayer's are those of the lone sheet. A crystal's have r²SCAN's shift from spin–orbit coupling, which nothing else has, and a glass's lie in the tails of its bands. Against 10 measured levels of dangling bonds at Si and SiC under SiO₂, HSE06 was 0.58 eV off on average (28% of the gap). That failed our check, as it did no better between like cases than predicting no change. On Si its +1/0 levels were on average 0.31 eV too low (28%), and its 0/−1 levels 0.13 eV too high (12%). On SiC those of a C adatom over a second-layer C, which may not be the measured centre, were 2.01 eV too high (62%). Against 46 measured levels of main-group defects in bulk crystals, placed in the middle of such stacks' channels, HSE06 gave a value for 43, and was 0.13 eV off on average (7% of the gap). That missed our marks, but beat predicting no change between like cases. Against 24 measured levels of transition metals placed likewise, HSE06 was 0.18 eV off on average (13% of the gap). That passed our check. Against 9 measured levels in insulators, which are less surely assigned, HSE06 gave a value for 7, and was 0.54 eV off on average (8% of the insulator's calculated gap), mostly too low. That missed our marks, but beat predicting no change between like cases. Against 36 measured valence offsets at insulators, HSE06 was 0.73 eV off on average (36% of their size), mostly too low. That missed our marks, but beat predicting no change between like cases. HSE06's isotropic hyperfine couplings were a median of 22% from 9 measured ones. That missed our marks, but beat predicting no change between like cases. On SiO₂ on Si(001) (model 3): The disorder of so small a cell leaves a built-in field of about 0.5 V/nm in the film, in HSE06, which shifts its levels with depth."}, {"for": ["25%: a vacancy of Si, 7.8 Å into the Si₀.₇₅Ge₀.₂₅ from interface 1, strained Si₀.₇₅Ge₀.₂₅(001) under SiO₂ (at Si64, which was bonded to three Si and one Ge), from the valence edge of Si₀.₇₅Ge₀.₂₅"], "about": "Plane-wave PAW DFT, with waves that fade out about a cutoff of 510 eV and end at 561, the one k-point (¼, ¼, ¼) and 0.01 eV of Gaussian smearing. The meta-GGA r²SCAN and the screened hybrid HSE06 each relaxed all the atoms, at a fixed lattice. Each cell is a periodic stack of 200 to 350 atoms or so, and a charge's images are corrected for in a model of layered dielectrics. Each charge has the lowest form that a search found near that site with the charge kept at the defect. Where a level lies outside the stack's gap, one of its charges is only metastable, and may lie several eV over a form that gives its carrier to the bands. A layer's band edges are calculated apart, in the same functional on a k-mesh, and lined up by the potential at its inner atoms. They are the bulk material's, and lack a thin layer's confinement, though a monolayer's are those of the lone sheet. A crystal's have r²SCAN's shift from spin–orbit coupling, which nothing else has, and a glass's lie in the tails of its bands. Against 10 measured levels of dangling bonds at Si and SiC under SiO₂, HSE06 was 0.58 eV off on average (28% of the gap). That failed our check, as it did no better between like cases than predicting no change. On Si its +1/0 levels were on average 0.31 eV too low (28%), and its 0/−1 levels 0.13 eV too high (12%). On SiC those of a C adatom over a second-layer C, which may not be the measured centre, were 2.01 eV too high (62%). Against 46 measured levels of main-group defects in bulk crystals, placed in the middle of such stacks' channels, HSE06 gave a value for 43, and was 0.13 eV off on average (7% of the gap). That missed our marks, but beat predicting no change between like cases. Against 24 measured levels of transition metals placed likewise, HSE06 was 0.18 eV off on average (13% of the gap). That passed our check. Against 9 measured levels in insulators, which are less surely assigned, HSE06 gave a value for 7, and was 0.54 eV off on average (8% of the insulator's calculated gap), mostly too low. That missed our marks, but beat predicting no change between like cases. Against 36 measured valence offsets at insulators, HSE06 was 0.73 eV off on average (36% of their size), mostly too low. That missed our marks, but beat predicting no change between like cases. HSE06's isotropic hyperfine couplings were a median of 22% from 9 measured ones. That missed our marks, but beat predicting no change between like cases. On SiO₂ on strained Si₀.₇₅Ge₀.₂₅(001): The disorder of so small a cell leaves a built-in field of about 0.5 V/nm in the film, in HSE06, which shifts its levels with depth. The alloy's order has two planes of pure Si and two of half Ge in turn, which a trend with depth will follow. The three planes beside interface 2 have no Ge."}, {"for": ["50%: a vacancy of Si, 7.9 Å into the Si₀.₅Ge₀.₅ from interface 1, strained Si₀.₅Ge₀.₅(001) under SiO₂ (at Si64, which was bonded to two Ge and two Si), from the valence edge of Si₀.₅Ge₀.₅"], "about": "Plane-wave PAW DFT, with waves that fade out about a cutoff of 510 eV and end at 561, the one k-point (¼, ¼, ¼) and 0.01 eV of Gaussian smearing. The meta-GGA r²SCAN and the screened hybrid HSE06 each relaxed all the atoms, at a fixed lattice. Each cell is a periodic stack of 200 to 350 atoms or so, and a charge's images are corrected for in a model of layered dielectrics. Each charge has the lowest form that a search found near that site with the charge kept at the defect. Where a level lies outside the stack's gap, one of its charges is only metastable, and may lie several eV over a form that gives its carrier to the bands. A layer's band edges are calculated apart, in the same functional on a k-mesh, and lined up by the potential at its inner atoms. They are the bulk material's, and lack a thin layer's confinement, though a monolayer's are those of the lone sheet. A crystal's have r²SCAN's shift from spin–orbit coupling, which nothing else has, and a glass's lie in the tails of its bands. Against 10 measured levels of dangling bonds at Si and SiC under SiO₂, HSE06 was 0.58 eV off on average (28% of the gap). That failed our check, as it did no better between like cases than predicting no change. On Si its +1/0 levels were on average 0.31 eV too low (28%), and its 0/−1 levels 0.13 eV too high (12%). On SiC those of a C adatom over a second-layer C, which may not be the measured centre, were 2.01 eV too high (62%). Against 46 measured levels of main-group defects in bulk crystals, placed in the middle of such stacks' channels, HSE06 gave a value for 43, and was 0.13 eV off on average (7% of the gap). That missed our marks, but beat predicting no change between like cases. Against 24 measured levels of transition metals placed likewise, HSE06 was 0.18 eV off on average (13% of the gap). That passed our check. Against 9 measured levels in insulators, which are less surely assigned, HSE06 gave a value for 7, and was 0.54 eV off on average (8% of the insulator's calculated gap), mostly too low. That missed our marks, but beat predicting no change between like cases. Against 36 measured valence offsets at insulators, HSE06 was 0.73 eV off on average (36% of their size), mostly too low. That missed our marks, but beat predicting no change between like cases. HSE06's isotropic hyperfine couplings were a median of 22% from 9 measured ones. That missed our marks, but beat predicting no change between like cases. On SiO₂ on strained Si₀.₅Ge₀.₅(001): The disorder of so small a cell leaves a built-in field of about 0.5 V/nm in the film, in HSE06, which shifts its levels with depth."}], "members": [{"member": "0%: a vacancy of Si, 7.6 Å into the Si from interface 1, Si(001) under SiO₂ (at Si64, which was bonded to four Si), from the valence edge of Si", "HSE06": 4.67, "HISS": 5.39, "r²SCAN": 4.3}, {"member": "25%: a vacancy of Si, 7.8 Å into the Si₀.₇₅Ge₀.₂₅ from interface 1, strained Si₀.₇₅Ge₀.₂₅(001) under SiO₂ (at Si64, which was bonded to three Si and one Ge), from the valence edge of Si₀.₇₅Ge₀.₂₅", "note": "In charge −2 the atoms ended in different forms in HSE06 and r²SCAN, so part of their difference is one of structure.", "HSE06": 4.11, "HISS": 4.86, "r²SCAN": 3.74}, {"member": "50%: a vacancy of Si, 7.9 Å into the Si₀.₅Ge₀.₅ from interface 1, strained Si₀.₅Ge₀.₅(001) under SiO₂ (at Si64, which was bonded to two Ge and two Si), from the valence edge of Si₀.₅Ge₀.₅", "note": "In HSE06's charge −3 a neighbouring Si has moved into the vacant site and left its own, which makes another defect. So a level between such a charge and another joins two different defects. In charge −3 the atoms ended in different forms in HSE06 and r²SCAN, so part of their difference is one of structure.", "HSE06": 3.44, "HISS": 4.3, "r²SCAN": 3.08}], "agreement": {"margin": 0.05, "all methods": {"on_each_member's_sign": {"agree": 3, "disagree": 0}, "on_each_pair's_order": {"agree": 3, "disagree": 0}}, "HISS against HSE06": {"on_each_member's_sign": {"agree": 3, "disagree": 0}, "on_each_pair's_order": {"agree": 3, "disagree": 0}, "mean_difference": 0.777, "mean_absolute_difference_as_percent_of_the_mean_size": 19.1, "mean_absolute_difference_in_changes_between_members_as_percent_of_their_mean_size": 11.4}, "r²SCAN against HSE06": {"on_each_member's_sign": {"agree": 3, "disagree": 0}, "on_each_pair's_order": {"agree": 3, "disagree": 0}, "mean_difference": -0.367, "mean_absolute_difference_as_percent_of_the_mean_size": 9.0, "mean_absolute_difference_in_changes_between_members_as_percent_of_their_mean_size": 0.8}}}, {"quantity": "the formation energy of charge −2, in eV, with atoms exchanged with their elements and the Fermi level at the valence edge that each member names", "methods_and_checks": [{"for": ["0%: a vacancy of Si, 7.6 Å into the Si from interface 1, Si(001) under SiO₂ (at Si64, which was bonded to four Si), from the valence edge of Si"], "about": "Plane-wave PAW DFT, with waves that fade out about a cutoff of 510 eV and end at 561, the one k-point (¼, ¼, ¼) and 0.01 eV of Gaussian smearing. The meta-GGA r²SCAN and the screened hybrid HSE06 each relaxed all the atoms, at a fixed lattice. Each cell is a periodic stack of 200 to 350 atoms or so, and a charge's images are corrected for in a model of layered dielectrics. Each charge has the lowest form that a search found near that site with the charge kept at the defect. Where a level lies outside the stack's gap, one of its charges is only metastable, and may lie several eV over a form that gives its carrier to the bands. A layer's band edges are calculated apart, in the same functional on a k-mesh, and lined up by the potential at its inner atoms. They are the bulk material's, and lack a thin layer's confinement, though a monolayer's are those of the lone sheet. A crystal's have r²SCAN's shift from spin–orbit coupling, which nothing else has, and a glass's lie in the tails of its bands. Against 10 measured levels of dangling bonds at Si and SiC under SiO₂, HSE06 was 0.58 eV off on average (28% of the gap). That failed our check, as it did no better between like cases than predicting no change. On Si its +1/0 levels were on average 0.31 eV too low (28%), and its 0/−1 levels 0.13 eV too high (12%). On SiC those of a C adatom over a second-layer C, which may not be the measured centre, were 2.01 eV too high (62%). Against 46 measured levels of main-group defects in bulk crystals, placed in the middle of such stacks' channels, HSE06 gave a value for 43, and was 0.13 eV off on average (7% of the gap). That missed our marks, but beat predicting no change between like cases. Against 24 measured levels of transition metals placed likewise, HSE06 was 0.18 eV off on average (13% of the gap). That passed our check. Against 9 measured levels in insulators, which are less surely assigned, HSE06 gave a value for 7, and was 0.54 eV off on average (8% of the insulator's calculated gap), mostly too low. That missed our marks, but beat predicting no change between like cases. Against 36 measured valence offsets at insulators, HSE06 was 0.73 eV off on average (36% of their size), mostly too low. That missed our marks, but beat predicting no change between like cases. HSE06's isotropic hyperfine couplings were a median of 22% from 9 measured ones. That missed our marks, but beat predicting no change between like cases. On SiO₂ on Si(001) (model 3): The disorder of so small a cell leaves a built-in field of about 0.5 V/nm in the film, in HSE06, which shifts its levels with depth."}, {"for": ["25%: a vacancy of Si, 7.8 Å into the Si₀.₇₅Ge₀.₂₅ from interface 1, strained Si₀.₇₅Ge₀.₂₅(001) under SiO₂ (at Si64, which was bonded to three Si and one Ge), from the valence edge of Si₀.₇₅Ge₀.₂₅"], "about": "Plane-wave PAW DFT, with waves that fade out about a cutoff of 510 eV and end at 561, the one k-point (¼, ¼, ¼) and 0.01 eV of Gaussian smearing. The meta-GGA r²SCAN and the screened hybrid HSE06 each relaxed all the atoms, at a fixed lattice. Each cell is a periodic stack of 200 to 350 atoms or so, and a charge's images are corrected for in a model of layered dielectrics. Each charge has the lowest form that a search found near that site with the charge kept at the defect. Where a level lies outside the stack's gap, one of its charges is only metastable, and may lie several eV over a form that gives its carrier to the bands. A layer's band edges are calculated apart, in the same functional on a k-mesh, and lined up by the potential at its inner atoms. They are the bulk material's, and lack a thin layer's confinement, though a monolayer's are those of the lone sheet. A crystal's have r²SCAN's shift from spin–orbit coupling, which nothing else has, and a glass's lie in the tails of its bands. Against 10 measured levels of dangling bonds at Si and SiC under SiO₂, HSE06 was 0.58 eV off on average (28% of the gap). That failed our check, as it did no better between like cases than predicting no change. On Si its +1/0 levels were on average 0.31 eV too low (28%), and its 0/−1 levels 0.13 eV too high (12%). On SiC those of a C adatom over a second-layer C, which may not be the measured centre, were 2.01 eV too high (62%). Against 46 measured levels of main-group defects in bulk crystals, placed in the middle of such stacks' channels, HSE06 gave a value for 43, and was 0.13 eV off on average (7% of the gap). That missed our marks, but beat predicting no change between like cases. Against 24 measured levels of transition metals placed likewise, HSE06 was 0.18 eV off on average (13% of the gap). That passed our check. Against 9 measured levels in insulators, which are less surely assigned, HSE06 gave a value for 7, and was 0.54 eV off on average (8% of the insulator's calculated gap), mostly too low. That missed our marks, but beat predicting no change between like cases. Against 36 measured valence offsets at insulators, HSE06 was 0.73 eV off on average (36% of their size), mostly too low. That missed our marks, but beat predicting no change between like cases. HSE06's isotropic hyperfine couplings were a median of 22% from 9 measured ones. That missed our marks, but beat predicting no change between like cases. On SiO₂ on strained Si₀.₇₅Ge₀.₂₅(001): The disorder of so small a cell leaves a built-in field of about 0.5 V/nm in the film, in HSE06, which shifts its levels with depth. The alloy's order has two planes of pure Si and two of half Ge in turn, which a trend with depth will follow. The three planes beside interface 2 have no Ge."}, {"for": ["50%: a vacancy of Si, 7.9 Å into the Si₀.₅Ge₀.₅ from interface 1, strained Si₀.₅Ge₀.₅(001) under SiO₂ (at Si64, which was bonded to two Ge and two Si), from the valence edge of Si₀.₅Ge₀.₅"], "about": "Plane-wave PAW DFT, with waves that fade out about a cutoff of 510 eV and end at 561, the one k-point (¼, ¼, ¼) and 0.01 eV of Gaussian smearing. The meta-GGA r²SCAN and the screened hybrid HSE06 each relaxed all the atoms, at a fixed lattice. Each cell is a periodic stack of 200 to 350 atoms or so, and a charge's images are corrected for in a model of layered dielectrics. Each charge has the lowest form that a search found near that site with the charge kept at the defect. Where a level lies outside the stack's gap, one of its charges is only metastable, and may lie several eV over a form that gives its carrier to the bands. A layer's band edges are calculated apart, in the same functional on a k-mesh, and lined up by the potential at its inner atoms. They are the bulk material's, and lack a thin layer's confinement, though a monolayer's are those of the lone sheet. A crystal's have r²SCAN's shift from spin–orbit coupling, which nothing else has, and a glass's lie in the tails of its bands. Against 10 measured levels of dangling bonds at Si and SiC under SiO₂, HSE06 was 0.58 eV off on average (28% of the gap). That failed our check, as it did no better between like cases than predicting no change. On Si its +1/0 levels were on average 0.31 eV too low (28%), and its 0/−1 levels 0.13 eV too high (12%). On SiC those of a C adatom over a second-layer C, which may not be the measured centre, were 2.01 eV too high (62%). Against 46 measured levels of main-group defects in bulk crystals, placed in the middle of such stacks' channels, HSE06 gave a value for 43, and was 0.13 eV off on average (7% of the gap). That missed our marks, but beat predicting no change between like cases. Against 24 measured levels of transition metals placed likewise, HSE06 was 0.18 eV off on average (13% of the gap). That passed our check. Against 9 measured levels in insulators, which are less surely assigned, HSE06 gave a value for 7, and was 0.54 eV off on average (8% of the insulator's calculated gap), mostly too low. That missed our marks, but beat predicting no change between like cases. Against 36 measured valence offsets at insulators, HSE06 was 0.73 eV off on average (36% of their size), mostly too low. That missed our marks, but beat predicting no change between like cases. HSE06's isotropic hyperfine couplings were a median of 22% from 9 measured ones. That missed our marks, but beat predicting no change between like cases. On SiO₂ on strained Si₀.₅Ge₀.₅(001): The disorder of so small a cell leaves a built-in field of about 0.5 V/nm in the film, in HSE06, which shifts its levels with depth."}], "members": [{"member": "0%: a vacancy of Si, 7.6 Å into the Si from interface 1, Si(001) under SiO₂ (at Si64, which was bonded to four Si), from the valence edge of Si", "HSE06": 5.62, "HISS": 6.7, "r²SCAN": 5.04}, {"member": "25%: a vacancy of Si, 7.8 Å into the Si₀.₇₅Ge₀.₂₅ from interface 1, strained Si₀.₇₅Ge₀.₂₅(001) under SiO₂ (at Si64, which was bonded to three Si and one Ge), from the valence edge of Si₀.₇₅Ge₀.₂₅", "note": "In charge −2 the atoms ended in different forms in HSE06 and r²SCAN, so part of their difference is one of structure.", "HSE06": 4.82, "HISS": 5.88, "r²SCAN": 4.28}, {"member": "50%: a vacancy of Si, 7.9 Å into the Si₀.₅Ge₀.₅ from interface 1, strained Si₀.₅Ge₀.₅(001) under SiO₂ (at Si64, which was bonded to two Ge and two Si), from the valence edge of Si₀.₅Ge₀.₅", "note": "In HSE06's charge −3 a neighbouring Si has moved into the vacant site and left its own, which makes another defect. So a level between such a charge and another joins two different defects. In charge −3 the atoms ended in different forms in HSE06 and r²SCAN, so part of their difference is one of structure.", "HSE06": 3.94, "HISS": 5.08, "r²SCAN": 3.41}], "agreement": {"margin": 0.05, "all methods": {"on_each_member's_sign": {"agree": 3, "disagree": 0}, "on_each_pair's_order": {"agree": 3, "disagree": 0}}, "HISS against HSE06": {"on_each_member's_sign": {"agree": 3, "disagree": 0}, "on_each_pair's_order": {"agree": 3, "disagree": 0}, "mean_difference": 1.09, "mean_absolute_difference_as_percent_of_the_mean_size": 22.8, "mean_absolute_difference_in_changes_between_members_as_percent_of_their_mean_size": 4.8}, "r²SCAN against HSE06": {"on_each_member's_sign": {"agree": 3, "disagree": 0}, "on_each_pair's_order": {"agree": 3, "disagree": 0}, "mean_difference": -0.55, "mean_absolute_difference_as_percent_of_the_mean_size": 11.5, "mean_absolute_difference_in_changes_between_members_as_percent_of_their_mean_size": 3.0}}}]}